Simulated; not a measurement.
{"formula": "Pt6CuGa", "space_group": "Fm-3m", "property": "Bader charges", "method": {"name": "r²SCAN, with Bader's analysis of the density", "program": "our DFT code", "known_error": "In our tests on over 100 crystals, our DFT code's and VASP's mean charges of an element differed by 0.01 e in the median, and by about 0.3 e at most, in perchlorates, where our DFT code's match a calculation with all the electrons."}, "notes": ["A Bader charge is not an oxidation state: in a salt it's usually smaller, and in an alloy it also counts how the atoms share the space.", "Our own script averages the atoms' charges, and gives any maximum of the density on a bond between two like atoms of a non-metal or metalloid to those atoms.", "Electrons between the atoms, as in an electride, count as an atom's unless the density has a maximum there.", "The values leave out spin–orbit coupling."], "values": {"mean_charges_e": {"Pt": -0.25, "Cu": 0.51, "Ga": 0.99}, "mean_basin_volumes_Å3": {"Pt": 16.2, "Cu": 10.0, "Ga": 10.1}}, "structure": {"cell": {"a": 7.777}, "sites": [["Pt", "24d", 0, 0.25, 0.25], ["Cu", "4a", 0, 0, 0], ["Ga", "4b", 0.5, 0.5, 0.5]], "relaxed_in": "r²SCAN", "starting_structure": "a calculated one, made by putting other elements into a structure from the Materials Project or the Crystallography Open Database and relaxing it with the learned potential PET-OMat"}, "ground_state": {"method": "r²SCAN", "program": "our DFT code", "energy_above_hull_meV_per_atom": 35, "magnetic_order": "none"}, "run_times": {"this_property": ["Our DFT code, r²SCAN single point with Bader charges (8 atoms, 9×9×9 k-mesh): 14 s on 4 vCPUs (AMD EPYC)."]}}